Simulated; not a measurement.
{"step": "SiCl2CH3* → SiClCH3* + Cl*", "face": "NbSi₂(10-12)", "about": "Part of a network of reactions for the thermal atomic layer deposition of NbSi2 on itself. The slab was cut from the crystal at rev-vdW-DF2's lattice (a = 4.810, c = 6.607 Å), and is 7.6 Å thick, with its lowest 52% of atoms held and Si outermost. In rev-vdW-DF2 it had the lowest surface energy, by only 1 to 3%, of 24 endings of 6 low-index faces that aren't polar, each in its smallest cell, at chemical potentials midway between those of the film's equilibria with its two neighbouring solids. In rev-vdW-DF2's tests of this slab with Cl, CO and an adatom, a finer k-mesh than the energies' moved an energy of adsorption by up to 0.006 eV (0.5%), a wider cell (where the site was the same) by 0.01 eV (1.0%), and more held layers by 0.03 eV (2.5%), where the percentages are of those energies' mean size.", "method": "Plane-wave PAW DFT in our DFT code. rev-vdW-DF2 made the structures and vibrations, from starts that learned potentials proposed, and r²SCAN+rVV10, optB88-vdW and RPBE are single points on those structures. optB88-vdW is close kin to rev-vdW-DF2, so their agreement shows little, and RPBE has no dispersion, so it binds large fragments too weakly. A star marks what is adsorbed. Each fragment is alone in its cell on a clean face, where a film that grows is crowded and rough. Energies are electronic, with no zero-point energy unless they say so. The slab is Nb27Si60, with its lowest 45 atoms held, in a cell of 1.53 nm² by 25 Å, with a dipole correction. Its k-mesh is 2×2 shifted for structures and 3×3 shifted for energies, which are extrapolated from a Gaussian smearing of 0.2 eV. Each energy had a search for lower electronic states. rev-vdW-DF2's also tested for a magnet, and the other methods have spin only where it found one. Wavenumbers are with the slab held still, so by the reduced mass the stretch of a bond to one of its atoms is too low, by up to about half where that atom is much the lighter. Reactants and products are each at their lowest found, and apart, from runs that aren't among those timed here. Atoms count as bonded within 1.22 times the sum of their covalent radii plus 0.1 Å, and hollows of different stacking aren't told apart.", "search": "The learned potential PET-MAD began 18 scans and 40 guesses with the bonds half made, and refined the lowest, which it also tried at 24 other places. Another learned potential climbed from 32 copies of the lowest tops. DFT tried 4 of the lowest paths, and a lower one may exist. Moves between sites and conformers are taken to be faster than the step. One calculator jumped between all these structures, which is the likely cause of any warning on its trajectory's energy.", "known_errors": ["Against 15 barriers of small molecules on Ru, Rh, Ir and NiAl, derived from measurements (three are those of functionals that match molecular beams, one of them RPBE), the mean absolute error was 0.41 eV (46% of the mean size) in rev-vdW-DF2, 0.50 (55%) in r²SCAN+rVV10, 0.35 (39%) in optB88-vdW and 0.16 (18%) in RPBE. On average rev-vdW-DF2 put the 7 from the gas 0.56 eV (77%) too low, the 5 splittings on the surface 0.29 eV (31%) too low and the 3 recombinations 0.28 eV (22%) too high. In rev-vdW-DF2, 29 differences between them of over 0.2 eV (0.87 on average) were 58% off, and 86% had the right sign. So rev-vdW-DF2 missed our pass mark (0.2 eV and 25%, with differences under 50% off and 85% right in sign). RPBE met it. Trends between faces are barely tested. No measured case had a halogen, a precursor or a large ligand, or was on Mo or a silicide.", "A random 162 steps were searched again on PET-MAD alone, about three times as hard and from another seed. In rev-vdW-DF2 its top was over 0.1 eV lower (about 14% of a typical barrier) in 24, and that much higher in 11. Only 10 of the lower ones were converged saddles that lead to the products, and those were at most 0.5 eV lower.", "As a test of the program alone, VASP made r²SCAN+rVV10 single points on the same structures for 1099 steps of smaller fragments without spin. Its barriers differed from our DFT code's by a mean 0.004 eV (0.6% of their mean size), and by at most 0.03."], "outcome": "The top is a saddle that was converged on DFT's forces, with a negative curvature along its mode. DFT relaxations from its two sides gave the structures before and after it. Those could stop at 0.05 eV/Å, so either may be a shelf and no true minimum.", "top_above_the_reactants_eV": {"rev-vdW-DF2": 0.15, "r²SCAN+rVV10": 0.3, "optB88-vdW": 0.26, "RPBE": 0.32, "range": "0.17 eV, 66% of their mean size (0.15 eV without RPBE)"}, "reaction_energy_eV": {"rev-vdW-DF2": -0.39, "r²SCAN+rVV10": -0.46, "optB88-vdW": -0.3, "RPBE": -0.38, "range": "0.16 eV, 42% of their mean size (0.16 eV without RPBE)", "signs": "agree"}, "rates": {"about": "By transition-state theory, at kT/h over the highest in free energy of the top and the two sides, with no tunnelling, diffusion or count of equivalent paths. Where two fragments meet, a constant is per site, and is to be multiplied by both coverages. The adsorbate's atoms vibrate harmonically on a rigid slab, with imaginary modes and those under 50 cm⁻¹ raised to that, which understates the entropy of what is loosely bound.", "°C": [200, 300, 400], "forward": {"rev-vdW-DF2_zero_point_change_to_the_top_eV": -0.03, "rev-vdW-DF2_prefactor_over_the_top_at_300_°C_per_s": "2.1e+12", "log10_rate_constant_per_s": {"rev-vdW-DF2": [11.0, 11.2, 11.4], "r²SCAN+rVV10": [9.3, 9.9, 10.3], "optB88-vdW": [9.8, 10.3, 10.6], "RPBE": [9.2, 9.8, 10.2], "range": [1.8, 1.4, 1.2], "range_without_RPBE": [1.7, 1.3, 1.1]}}, "backward": {"rev-vdW-DF2_zero_point_change_to_the_top_eV": -0.02, "rev-vdW-DF2_prefactor_over_the_top_at_300_°C_per_s": "3.0e+12", "log10_rate_constant_per_s": {"rev-vdW-DF2": [6.8, 7.8, 8.5], "r²SCAN+rVV10": [4.5, 5.9, 6.9], "optB88-vdW": [6.7, 7.7, 8.4], "RPBE": [5.2, 6.5, 7.4], "range": [2.3, 1.9, 1.6], "range_without_RPBE": [2.3, 1.9, 1.6]}}}, "in_rev-vdW-DF2": {"apart": {"SiCl2CH3*": "Si to 1 Si; Cl to 1 Nb", "SiClCH3*": "Si to 1 Nb and 2 Si", "Cl*": "Cl to 1 Nb and 1 Si"}, "along_the_path": {"before": {"eV_against_the_top_on_the_structures_mesh": -0.07, "parting_Si5–Cl6_Å": 2.23, "bonded": "Si to 1 Nb and 1 Si; Cl to 1 Nb; Cl to 1 Si"}, "top": {"eV_against_the_top_on_the_structures_mesh": 0.0, "parting_Si5–Cl6_Å": 2.46, "bonded": "Si to 1 Nb; Cl to 1 Nb and 1 Si"}, "after": {"eV_against_the_top_on_the_structures_mesh": -0.45, "parting_Si5–Cl6_Å": 4.15, "bonded": "Si to 1 Nb and 1 Si; Cl to 1 Nb and 1 Si"}}, "at_the_top": {"bonds_to_the_slab_Å": {"Si5–Nb(s)": [2.61], "Cl6–Si(s)": [2.58], "Cl6–Nb(s)": [2.67]}, "own_bonds_Å": {"C1–H2": 1.1, "C1–H3": 1.1, "C1–H4": 1.1, "C1–Si5": 1.89, "Si5–Cl6": 2.46, "Si5–Cl7": 2.15}, "bader_charge_e": -0.57, "bader_charges_e": {"C1": -0.71, "H2": 0.04, "H3": 0.02, "H4": 0.03, "Si5": 1.42, "Cl6": -0.63, "Cl7": -0.73}, "work_function_eV": {"clean": 4.98, "with_it": 4.84}, "d_band_centre_of_the_bonded_atoms_when_clean_eV": 0.62, "largest_move_of_a_slab_atom_Å": 0.22, "wavenumbers_cm-1": "54i 43 60 106 121 137 147 161 194 231 274 414 663 737 776 1223 1385 1388 2937 3011 3035", "structure_Å": "C1 0.00 0.00 2.90; H2 -0.34 -0.51 3.81; H3 1.05 -0.25 2.71; H4 -0.07 1.09 3.06; Si5 -1.13 -0.42 1.45; Cl6 -0.74 -2.84 1.70; Cl7 -3.01 -0.29 2.49; Nb(s) -0.95 -0.02 -1.12; Nb(s) 0.45 -2.92 -0.69; Si(s) -1.92 -4.18 -0.16"}}, "run_times": ["a search for a fragment's poses with the learned potential PET-MAD (94 atoms): 737 s on 16 vCPUs (Intel Xeon).", "a search for a step's saddles with the learned potential PET-MAD (94 atoms): 706 s on 16 vCPUs (Intel Xeon).", "rev-vdW-DF2 search for a saddle and its ends in our DFT code, with the learned potential PET-MAD choosing the steps, 2 runs (94 atoms): 523 to 889 s each on 16 vCPUs (AMD EPYC).", "rev-vdW-DF2 relaxation of a slab in our DFT code (87 atoms): 33 s on 16 vCPUs (AMD EPYC).", "rev-vdW-DF2 single point on a slab in our DFT code, with a search for lower electronic states, 3 runs (87 to 94 atoms): 16 to 490 s each on 16 vCPUs (AMD EPYC, Intel Xeon).", "r²SCAN+rVV10 single point on a slab in our DFT code, with a search for lower electronic states, 2 runs (87 to 94 atoms): 89 to 157 s each on 16 vCPUs (AMD EPYC).", "optB88-vdW single point on a slab in our DFT code, with a search for lower electronic states, 2 runs (87 to 94 atoms): 45 to 48 s each on 16 vCPUs (AMD EPYC).", "RPBE single point on a slab in our DFT code, with a search for lower electronic states, 2 runs (87 to 94 atoms): 24 to 43 s each on 16 vCPUs (AMD EPYC).", "searches for saddles and their ends with a learned potential, and not DFT (94 atoms): 6 s on one shared H100.", "rev-vdW-DF2 force constants of an adsorbate by finite differences in our DFT code, 2 runs (94 atoms): 572 to 688 s each on 16 vCPUs (AMD EPYC, Intel Xeon)."]}